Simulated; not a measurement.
{"formula": "CaZn3O4", "space_group": "Cm", "property": "relaxed structure and formation energy", "method": {"name": "r²SCAN", "program": "dft", "known_error": "On oxides and halides in our tests, it missed measured formation enthalpies by 0.07 eV per atom and volumes by 1% on average. Its competing phases and elements may have used any of our builds. Put on one zero, their energies agreed within 0.13 meV per atom in nine of ten, but about one magnetic run in fifty ended in another state."}, "notes": ["A learned potential took the relaxation's first steps, and DFT finished it. No distortion of lower symmetry was looked for, except any that an order of spins or orbitals brings, so the crystal may be unstable against one.", "The hull is built from a list of measured and predicted phases of these elements, in the same method. Most of those were relaxed by a learned potential and then loosely by DFT, which in a few left the potential's cell as it was.", "A label such as Zn1 counts that element's sites, in the structure's order.", "The formation energy is relative to fcc Ca, hcp Zn and O₂ molecules.", "The relaxed crystal is itself among the listed phases, one from the Materials Project.", "The gap of an oxide of Zn, Cd, In or tetravalent Sn in r²SCAN is often half the real one."], "caution": "Some of these results are doubtful; see the notes after them.", "structure": {"cell": {"a": 12.103, "b": 3.374, "c": 5.784, "beta": 117.89}, "sites": [["Ca", "2a", 0, 0, 0], ["Zn", "2a", 0.2402, 0, 0.8913], ["Zn", "2a", 0.5006, 0, 0.4877], ["Zn", "2a", 0.7557, 0, 0.4133], ["O", "2a", 0.0552, 0, 0.6887], ["O", "2a", 0.3087, 0, 0.2922], ["O", "2a", 0.5742, 0, 0.2545], ["O", "2a", 0.7935, 0, 0.7895]], "relaxed_in": "r²SCAN", "before_relaxation": {"source": "a calculated one from the Alexandria database", "space_group": "Cm", "cell": {"a": 12.322, "b": 3.419, "c": 5.872, "beta": 117.97}, "sites": [["Ca", "2a", 0, 0, 0], ["Zn", "2a", 0.2409, 0, 0.894], ["Zn", "2a", 0.5012, 0, 0.4888], ["Zn", "2a", 0.7546, 0, 0.4144], ["O", "2a", 0.0562, 0, 0.6927], ["O", "2a", 0.3093, 0, 0.2959], ["O", "2a", 0.573, 0, 0.2522], ["O", "2a", 0.7952, 0, 0.7926]]}}, "values": {"formation_energy_eV_per_atom": -1.932, "energy_above_hull_meV_per_atom": 100, "cohesive_energy_eV_per_atom": 4.16, "band_gap_eV": 1.82, "gap_is_direct": true, "least_direct_gap_eV": 1.82, "density_g_per_cm3": 4.78, "volume_Å3_per_atom": 13.05, "magnetic_order": "none", "dimensions_of_bonding": 3, "is_polar": true, "nearest_neighbours_Å": {"Zn–O": 1.93, "Ca–O": 2.14}, "neighbours": {"Ca": "4 O (2 at 2.14, 1 at 2.19 and 1 at 2.21 Å) [CaO₄ tetrahedron, angles 104 to 112°]", "Zn1, Zn2 and Zn3": "4 O at 1.93 to 2.07 Å [ZnO₄ tetrahedron, angles 98 to 117°]", "O1 and O4": "3 Zn at 1.98 to 2.00 Å and 1 Ca at 2.19 to 2.21 Å", "O2": "4 Zn (2 at 2.04, 1 at 2.05 and 1 at 2.07 Å)", "O3": "2 Zn at 1.93 and 1.94 Å (117° apart) and 2 Ca at 2.14 Å"}, "shortest_distances_of_other_pairs_Å": {"Zn–Zn": 3.22, "Ca–Zn": 3.25, "Ca–Ca": 3.37}, "lowest_mixture_of_other_formulas": [{"formula": "ZnO", "space_group": "P6_3mc", "share_of_atoms": 0.75, "formation_energy_eV_per_atom": -1.636, "structure_is_from": "the Materials Project"}, {"formula": "CaO", "space_group": "Fm-3m", "share_of_atoms": 0.25, "formation_energy_eV_per_atom": -3.219, "structure_is_from": "the Materials Project"}], "energy_above_that_mixture_meV_per_atom": 100}, "notes_on_the_results": {"notes": ["Through its 4 O, Ca shares corners with 2 Ca (Ca–O–Ca 104°) and 10 Zn. Through their 4 O, Zn1 and Zn3 each share corners with 3 Ca and 9 Zn (Zn–O–Zn 106 to 117°). Through its 4 O, Zn2 shares corners with 4 Ca and 8 Zn (Zn–O–Zn 106 to 117°).", "Learned potentials relaxed some other structures of this formula and put them higher, and DFT didn't calculate them, so one may still be lower. The nearest is in space group Cmmm, and is estimated to lie about 20 meV per atom higher.", "No moments survive from a start with parallel spins.", "The band gap is direct, at Γ."]}, "run_times": {"relaxation_and_ground_state": ["The learned potential PET-MAD, first guess at the structure, which DFT may not use (8 atoms): 11 s on 4 vCPUs (AMD EPYC).", "r²SCAN single point, 2 runs (8 atoms): 5 s (96 k-points, spin-polarised) and 11 s (384 k-points) on 4 vCPUs (AMD EPYC).", "r²SCAN relaxation (8 atoms, 96 k-points, 5 steps): 8 s on 4 vCPUs (AMD EPYC).", "r²SCAN single point with band energies, 2 runs (8 atoms, 96 k-points): 11 s (bands at 157 k-points) and 15 s (bands at 5 k-points) on 4 vCPUs (AMD EPYC).", "Together these used 4.1 vCPU-minutes."]}}